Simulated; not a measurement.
{"formula": "Mn3Fe", "space_group": "Immm", "property": "magnetic moments under pressure", "method": {"name": "r²SCAN, from cells of slightly less and more volume with the shape and atoms relaxed, at 0 K", "program": "dft", "known_error": "In our tests of r²SCAN on three strongly magnetic metals, the net moment's fall with pressure was within 12% of the measured one in two of them, but three times too small in YFe₂, and in 29 crystals whose d ln m/d ln V was 1 or more, another meta-GGA found no magnetic order in half, and typically differed by a factor of two in the rest."}, "notes": ["r²SCAN can give V, Cr or Mn moments that are too large, or that the real metal lacks, and may then make it far too soft. In one test, on ten metals in which a third or more of the atoms were of those elements and had at least 1 μB, three bulk moduli were 24 to 43% below the measured ones, and the rest within 18%.", "The remaining notes are on the crystal's structure and ground state.", "r²SCAN puts the magnetic metals Cr, Fe and Co too low in energy beside many of their compounds, so one that has been made can seem unstable, most of all where that element is among its competing phases.", "r²SCAN can give a metal moments that are too large, or that the real one lacks, and can choose the wrong order.", "r²SCAN's large moments on Mn made several metals' volumes over 5% too large in our tests."], "caution": "Some of these results are doubtful; see the notes after them.", "structure": {"cell": {"a": 3.236, "b": 3.94, "c": 7.895}, "sites": [["Mn", "2a", 0, 0, 0], ["Mn", "4j", 0.5, 0, 0.2517], ["Fe", "2c", 0.5, 0.5, 0]], "relaxed_in": "r²SCAN", "starting_structure": "a calculated one from the Alexandria database"}, "values": {"log_moment_slope_with_log_volume": 1.22, "hydrostatic_bulk_modulus_GPa": 95.2}, "ground_state": {"method": "r²SCAN", "program": "dft", "energy_above_hull_meV_per_atom": 47, "magnetic_order": "antiferromagnetic"}, "notes_on_the_results": {"notes": ["With 2% less and more volume (steps of 0.02 in ln V), and the shape and atoms relaxed, in the same magnetic order, the pressure changes by +2.13 and −1.68 GPa, which is a bulk modulus of 95.2 GPa. Each 1% of volume changes a by 0.44%, b by 0.32% and c by 0.25%.", "The integral of the spin density's size, which is 3.05 μB per atom, changes by −2.24% when squeezed and by +2.66% when stretched, so d ln m/d ln V is 1.22.", "Its elastic constants give a hydrostatic bulk modulus of 90.2 GPa instead, so the modulus and any slopes are rough.", "The remaining notes are on the crystal's structure and ground state.", "The crystal's relaxation moved far from the starting structure.", "The crystal's relaxation began in space group Imm2 with 4 atoms in the primitive cell, and ended within 0.03 Å of the higher symmetry of space group Immm."]}, "run_times": {"this_property": ["r²SCAN relaxation in a fixed cell, 6 runs (8 atoms, 900 k-points, spin-polarised): from 12 s to 42 s (both of those: 3 steps) on 16 vCPUs, summing to 2.7 min."]}}